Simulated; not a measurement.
{"formula": "Nd3NbO7", "space_group": "Pnma", "property": "electric field gradients and quadrupole couplings", "method": {"name": "r²SCAN", "program": "our DFT code", "known_error": "In our tests on 74 crystals, 83 quadrupole couplings of various elements lay typically 10% from the measured ones, and within 25% four times in five, though small ones can be far off."}, "notes": ["The gradients are for atoms at rest. Vzz is the tensor's principal value of largest size. A coupling is the size of eQVzz/h, for the isotope's tabulated quadrupole moment Q (Stone, IAEA, INDC(NDS)-0833, 2021). A site's number counts its element's sites in the structure's order.", "Any hyperfine field from the 4f moments of Nd is left out.", "The remaining notes are on the crystal's structure and ground state.", "Nd is calculated as trivalent, with its 4f electrons held in the core, so their moment and levels are left out. Its PAW file is pslibrary's, regenerated with an added f projector that was set by agreement with VASP.", "The gap in r²SCAN is usually too narrow, but the 4f levels that are left out, above all Pr's and Tb's, can really lie inside a wide gap, and make the real one narrower still."], "caution": "Some of these results are doubtful; see the notes after them.", "structure": {"cell": {"a": 7.61, "b": 10.947, "c": 7.678}, "sites": [["Nd", "4c", 0.0125, 0.25, 0.2069], ["Nd", "8d", 0.2497, 0.5246, 0.046], ["Nb", "4c", 0.0038, 0.25, 0.7468], ["O", "4c", 0.2465, 0.25, 0.671], ["O", "8d", 0.0365, 0.1275, 0.9474], ["O", "8d", 0.0435, 0.615, 0.4064], ["O", "8d", 0.2438, 0.6176, 0.7723]], "relaxed_in": "r²SCAN", "starting_structure": "a calculated one from the Materials Project"}, "values": {"sites": {"Nd1": {"Vzz_1e21_V_per_m2": null}, "Nd2": {"Vzz_1e21_V_per_m2": null}, "Nb": {"Vzz_1e21_V_per_m2": 6.29, "asymmetry": 0.59, "Vzz_axis": "at 71° to its shortest bond (to O)", "isotope": "93Nb", "quadrupole_coupling_size_MHz": 48.6, "highest_NQR_line_MHz": 7.88}, "O1": {"Vzz_1e21_V_per_m2": -1.33, "asymmetry": 0.49, "isotope": "17O", "quadrupole_coupling_size_MHz": 0.823, "highest_NQR_line_MHz": 0.237}, "O2": {"Vzz_1e21_V_per_m2": -1.22, "asymmetry": 0.48, "isotope": "17O", "quadrupole_coupling_size_MHz": 0.753, "highest_NQR_line_MHz": 0.217}, "O3": {"Vzz_1e21_V_per_m2": -1.39, "asymmetry": 0.83, "isotope": "17O", "quadrupole_coupling_size_MHz": 0.858, "highest_NQR_line_MHz": 0.233}, "O4": {"Vzz_1e21_V_per_m2": 1.5, "asymmetry": 0.65, "isotope": "17O", "quadrupole_coupling_size_MHz": 0.927, "highest_NQR_line_MHz": 0.26}}}, "ground_state": {"method": "r²SCAN", "program": "our DFT code", "energy_above_hull_meV_per_atom": 0, "magnetic_order_without_4f_moments": "none"}, "notes_on_the_results": {"notes": ["In 10²¹ V/m², Vzz comes out as +21.7 (asymmetry 0.57) at Nd1 and −15.9 (asymmetry 0.91) at Nd2. That isn't given as a value, since the 4f electrons are frozen as a round shell, which leaves out their own gradient.", "By Löwdin's projections, Nb's d orbitals hold 3.06 electrons, and dxy + dx²−y² − (dxz + dyz)/2 − dz² is +0.07, with z along the axis of Vzz. These counts move charge from anions to cations, so they compare only between sites with like neighbours, and to about 0.03 electron. A positive imbalance makes Vzz more positive, but uneven p orbitals, which aren't counted, often outweigh it.", "Where the asymmetry is near 1, Vzz's sign and axis say little."]}, "run_times": {"this_property": ["Our DFT code, r²SCAN single point with electric field gradients (44 atoms, 72 k-points): 22 s on 16 vCPUs (AMD EPYC).", "Our DFT code, r²SCAN single point (44 atoms, 72 k-points): 31 s on 16 vCPUs (AMD EPYC).", "Together these used 14 vCPU-minutes."]}}